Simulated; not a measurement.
{"formula": "MoAl3", "space_group": "C2/m", "property": "plasma frequency and Fermi velocity", "method": {"name": "r²SCAN", "program": "Our DFT code and BoltzTraP2 26.3.1", "known_error": "In our tests on 28 metals, its plasma frequencies missed the measured ones by 13% in the median and were mostly too high, most of all in the magnets Fe and FeSn, at 1.7 and 2.6 times the measured."}, "notes": ["BoltzTraP2 interpolated the bands from 706 irreducible k-points. The sums over the Fermi surface are at 300 K, without spin–orbit coupling. The plasma frequency is Drude's, unscreened. All electrons are taken to have one mean free path λ, which isn't calculated. Correlations that make electrons heavier are left out.", "The remaining notes are on the crystal's structure and ground state.", "A measured crystal that otherwise matches it is reported with a distortion to a lower symmetry, which the calculated one lacks."], "caution": "Some of these results are doubtful; see the notes after them.", "structure": {"cell": {"a": 16.374, "b": 3.585, "c": 8.345, "beta": 102.07}, "sites": [["Mo", "4i", 0.0734, 0, 0.1788], ["Mo", "4i", 0.3048, 0, 0.272], ["Al", "4i", 0.0655, 0, 0.6776], ["Al", "4i", 0.1875, 0, 0.9698], ["Al", "4i", 0.1889, 0, 0.4799], ["Al", "4i", 0.3124, 0, 0.7795], ["Al", "4i", 0.4343, 0, 0.5798], ["Al", "4i", 0.4401, 0, 0.0842]], "relaxed_in": "r²SCAN", "starting_structure": "a measured one from the Crystallography Open Database"}, "values": {"plasma_frequency_eV": 0.43, "rms_fermi_velocity_1e5_m_per_s": 2.25, "resistivity_times_mean_free_path_1e-16_ohm_m2": 694, "lowest_plasma_frequency_eV": 0.3, "highest_plasma_frequency_eV": 0.51, "resistivity_times_mean_free_path_along_best_axis_1e-16_ohm_m2": 564, "resistivity_times_mean_free_path_along_worst_axis_1e-16_ohm_m2": 971}, "ground_state": {"method": "r²SCAN", "program": "our DFT code", "energy_above_hull_meV_per_atom": 0, "magnetic_order": "none"}, "notes_on_the_results": {"notes": ["The plasma frequency is 0.51 eV at 38° from the normal to the ab plane, 0.44 at 38° from a and 0.30 along b, with a root mean square of 0.43.", "The resistivity times λ is 564 × 10⁻¹⁶ Ω m² at 24° from the normal to the ab plane, 658 at 24° from a and 971 along b, with a harmonic mean of 694.", "In this method it has few carriers, whose number rests on a slight overlap of the bands, so these figures are only rough.", "The remaining notes are on the crystal's structure and ground state.", "The crystal's relaxation began in space group Cm with 16 atoms in the primitive cell, and ended within 0.03 Å of the higher symmetry of space group C2/m.", "An estimate puts this formula's other structure higher. It rests on a stored DFT result in VASP's r²SCAN, shifted by a fit to the scale of our DFT code's r²SCAN. Only the shift depends on a structure that a learned potential relaxed.", "The ground state's bands, in r²SCAN, touch or overlap only slightly, and that functional can close a real gap."]}, "run_times": {"this_property": ["Our DFT code, r²SCAN single point with band energies, 5 runs (16 atoms, 192 k-points): from 11 s (bands at 320 k-points) to 34 s (bands at 706 k-points) on 16 vCPUs, summing to 85 s.", "BoltzTraP2, band interpolation and Boltzmann transport, 3 runs (16 atoms, 4 bands): from 3 s (104 irreducible k-points) to 5 s (706 irreducible k-points) on 4 vCPUs (AMD EPYC), summing to 12 s.", "Together these used 23 vCPU-minutes."]}}